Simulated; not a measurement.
{"material": "Sb(0001) on CaZrO₃(001) (orthorhombic perovskite structure)", "family": "metal films on oxides and halides", "design": {"metal": "Sb(0001)", "substrate": "CaZrO3(001)"}, "interface": "Sb(0001) on CaZrO₃(001) (orthorhombic perovskite structure)", "metal_structure": "α-arsenic", "model": "A clean film on a clean face, at 0 K. It is strained to a common cell with at least six of its atoms to a layer, and never to a smaller one or a multiple of that, even where the two lattices match, so it usually meets the face at many different sites. The work of adhesion is the work to part them, or twice the metal's surface energy if that is less. The contact angle follows from it by the Young–Dupré equation.", "method": "r²SCAN+rVV10 with PAW at 450 eV, in the DFT code. The learned potential PET-MAD searched for the face's reconstruction and the film's placing, and DFT relaxed the lowest that it found, with the ceramic's lower half held and the film's outer layers rigid. There is no dipole correction. Each material's crystal and surface energy, and an insulator's band edges, were calculated once beforehand, and aren't among this design's timed runs.", "check_against_measurements": {"summary": "The work of adhesion was compared with published wetting, mostly read at second hand (Harding 1970, Ogino 1973, Li 1992, Gladkikh 2015, and others). Nearly all is of liquid drops, whose works were divided by 0.78, the median ratio of the liquids' measured tensions to the calculated surface energies. On 46 pairs, changes were 0.73 J/m² off, against 0.84 for predicting none, but changes of substrate alone were no better than predicting none, and Fe, Co and Ni on silica came out about 1 J/m² too low. So the least change is supported only for a change of metal. A single contact angle, fitted to all pairs, does better, at 0.60. Pairs that reacted in the laboratory were left out, though some are allowed here, such as Ti on MgO. The angle was not scored, and the height and the barrier are unchecked. Three pairs that were found later, on Y₂O₃ and BaTiO₃, were missed by 0.4 to 0.6 J/m², and leave those figures nearly as they are. Only 16 of the listed crystals were compared, so the rest are unchecked, as are films of Sb, Bi and compounds.", "properties": {"work of adhesion": {"bar": "missed, with an error in a change of 0.73 J/m² where at most 0.45 was allowed, and 73% of signs right where 80% were needed", "least_change_taken_as_resolved": "0.8 J/m²"}}, "failed": {"a work of adhesion's change between two substrates": "an error in a change of 0.68 J/m², against a bar of 0.45 and 0.60 for predicting no change"}}, "known_limit": "The work to part is the strained film's, while the metal's surface energy is the unstrained one. The contact angle, the cap on the work of adhesion and any interface energy therefore mix the two, and may be biased where the strain changes the film's area by over 5%, as it does in this cell. The size of that bias wasn't calculated.", "work_of_adhesion_J_per_m2": 0.34, "work_to_part_J_per_m2": 0.34, "work_to_part_before_sides_relax_J_per_m2": 0.36, "work_to_part_by_PET_MAD_J_per_m2": 0.18, "given_back_as_sides_relax_J_per_m2": {"film": 0.01, "ceramic": 0.01}, "contact_angle_degrees": 82, "metal_surface_energy_J_per_m2": 0.3, "ceramic_surface_energy_mean_of_both_faces_J_per_m2": 1.5, "first_layer_above_highest_ceramic_atom_angstrom": 2.75, "first_layer_to_nearest_ceramic_atom": {"Sb–O": {"least_angstrom": 3.14, "mean_angstrom": 3.4, "film_atoms": 8, "film_atoms_near_the_least": 5, "near_means_within_angstrom": 0.35}, "Sb–Ca": {"least_angstrom": 3.36, "mean_angstrom": 3.79, "film_atoms": 8, "film_atoms_near_the_least": 5, "near_means_within_angstrom": 0.35}, "Sb–Zr": {"least_angstrom": 3.96, "mean_angstrom": 4.31, "film_atoms": 8, "film_atoms_near_the_least": 5, "near_means_within_angstrom": 0.35}}, "in_the_top_angstrom_of_a_cell_of_the_bare_face": "4 O, 2 Ca and 2 Zr", "area_angstrom2": 138.0, "film_principal_strains": [0.066, -0.0026], "angle_as_laid_between_film_shortest_in_plane_bond_and_face_shortest_repeat_degrees": 0.0, "k_mesh": [3, 2, 1], "electron_barrier_with_HSE06_edges_eV": 2.81, "ceramic_HSE06_gap_on_its_mesh_eV": 5.66, "barrier_range_over_the_middle_atoms_eV": 0.47, "barrier_definition": "The bulk's HSE06 conduction edge, lined up on the electrostatic potential at the slab's middle atoms, less the slab's r²SCAN+rVV10 Fermi level. The range is the span of those atoms' line-ups. That span is between single sites of a thin, relaxed slab, and isn't the mean's error. In 173 test designs the innermost atoms alone moved the mean by at most about 0.25 eV.", "bulk_HSE06_and_r2SCAN_edges_seconds_on_16_CPUs": 69, "crystals": ["CaZrO₃ is indexed in Pnma, with a = 5.755 Å, b = 7.991 Å, c = 5.565 Å, as DFT relaxed it. It started from the Crystallography Open Database's entry 1532747, which PET-MAD relaxed first.", "Sb is indexed in R-3m, with a = 4.328 Å, c = 11.344 Å, as DFT relaxed it. It started from the Crystallography Open Database's entry 9009655, which PET-MAD relaxed first."], "structure_relaxed_by_PET_MAD": {"cell_angstrom": [[0.0, 7.991, 0.0], [-17.266, 0.0, 0.0], [0.0, 0.0, 32.917]], "elements": ["O", "O", "O", "O", "O", "O", "O", "O", "O", "Ca", "Ca", "Ca", "Zr", "Zr", "Zr", "Zr", "Zr", "Zr", "Ca", "Ca", "Ca", "O", "O", "O", "O", "O", "O", "O", "O", "O", "O", "O", "O", "O", "O", "O", "O", "O", "O", "Ca", "Ca", "Ca", "Zr", "Zr", "Zr", "Zr", "Zr", "Zr", "Ca", "Ca", "Ca", "O", "O", "O", "O", "O", "O", "O", "O", "O", "O", "O", "O", "O", "O", "O", "O", "O", "O", "Ca", "Ca", "Ca", "Zr", "Zr", "Zr", "Zr", "Zr", "Zr", "Ca", "Ca", "Ca", "O", "O", "O", "O", "O", "O", "O", "O", "O", "O", "O", "O", "O", "O", "O", "O", "O", "O", "Ca", "Ca", "Ca", "Zr", "Zr", "Zr", "Zr", "Zr", "Zr", "Ca", "Ca", "Ca", "O", "O", "O", "O", "O", "O", "O", "O", "O", "Sb", "Sb", "Sb", "Sb", "Sb", "Sb", "Sb", "Sb", "Sb", "Sb", "Sb", "Sb", "Sb", "Sb", "Sb", "Sb", "Sb", "Sb", "Sb", "Sb", "Sb", "Sb", "Sb", "Sb", "Sb", "Sb", "Sb", "Sb", "Sb", "Sb", "Sb", "Sb", "Sb", "Sb", "Sb", "Sb", "Sb", "Sb", "Sb", "Sb", "Sb", "Sb", "Sb", "Sb", "Sb", "Sb", "Sb", "Sb"], "positions_angstrom": [[-6.602, 3.932, 5.5], [-0.846, 3.932, 5.5], [-12.357, 3.932, 5.5], [-6.602, 0.064, 5.5], [-0.846, 0.064, 5.5], [-12.357, 0.064, 5.5], [-8.854, 5.993, 5.687], [-3.098, 5.993, 5.687], [-14.609, 5.993, 5.687], [-11.269, 1.998, 6.229], [-5.513, 1.998, 6.229], [-17.024, 1.998, 6.229], [-8.348, 7.918, 6.335], [-2.593, 7.918, 6.335], [-14.103, 7.918, 6.335], [-8.348, 4.067, 6.335], [-2.593, 4.067, 6.335], [-14.104, 4.067, 6.335], [-5.456, 5.993, 6.01], [-16.966, 5.993, 6.01], [-11.211, 5.993, 6.01], [-8.883, 1.997, 6.313], [-3.128, 1.997, 6.313], [-14.638, 1.997, 6.313], [-10.289, 4.354, 7.431], [-4.534, 4.354, 7.431], [-16.044, 4.354, 7.431], [-10.289, 7.632, 7.431], [-4.534, 7.632, 7.431], [-16.044, 7.632, 7.431], [-7.583, 4.357, 8.133], [-1.828, 4.357, 8.133], [-13.339, 4.357, 8.133], [-7.583, 7.628, 8.133], [-1.828, 7.628, 8.133], [-13.338, 7.628, 8.133], [-6.031, 1.998, 8.465], [-0.276, 1.998, 8.465], [-11.786, 1.998, 8.465], [-8.938, 5.993, 9.084], [-3.182, 5.993, 9.084], [-14.693, 5.993, 9.084], [-11.448, 0.003, 9.065], [-5.693, 0.003, 9.065], [-17.203, 0.003, 9.065], [-11.448, 3.992, 9.065], [-5.693, 3.992, 9.065], [-17.204, 3.992, 9.065], [-8.31, 1.997, 9.221], [-2.555, 1.997, 9.221], [-14.065, 1.997, 9.221], [-11.287, 5.993, 9.666], [-5.532, 5.993, 9.666], [-17.042, 5.993, 9.666], [-9.781, 3.535, 10.206], [-4.026, 3.535, 10.206], [-15.537, 3.535, 10.206], [-9.781, 0.461, 10.206], [-4.026, 0.461, 10.206], [-15.537, 0.461, 10.206], [-6.923, 3.5, 10.78], [-1.161, 3.512, 10.785], [-12.674, 3.504, 10.782], [-6.92, 0.49, 10.782], [-1.162, 0.496, 10.784], [-12.673, 0.493, 10.78], [-8.392, 5.991, 11.336], [-2.645, 5.996, 11.333], [-14.141, 5.992, 11.335], [-11.191, 2.0, 11.804], [-5.428, 1.999, 11.787], [-16.964, 2.006, 11.83], [-8.561, 0.01, 11.949], [-2.803, 0.01, 11.944], [-14.318, 0.015, 11.939], [-8.558, 3.984, 11.949], [-2.807, 3.989, 11.947], [-14.324, 3.982, 11.941], [-6.049, 6.0, 11.931], [-0.298, 5.978, 11.925], [-11.805, 5.989, 11.911], [-8.901, 1.996, 12.564], [-3.134, 2.001, 12.552], [-14.67, 1.997, 12.551], [-10.477, 4.337, 12.85], [-4.726, 4.321, 12.842], [-16.215, 4.36, 12.88], [-10.475, 7.639, 12.85], [-4.717, 7.667, 12.854], [-16.208, 7.603, 12.869], [-7.428, 4.354, 13.599], [-1.661, 4.377, 13.579], [-13.194, 4.334, 13.592], [-7.418, 7.613, 13.584], [-1.665, 7.625, 13.586], [-13.19, 7.65, 13.591], [-6.018, 1.996, 14.638], [-0.221, 1.995, 14.519], [-11.716, 1.995, 14.596], [-8.296, 6.005, 15.062], [-2.571, 6.007, 15.05], [-14.11, 6.002, 15.007], [-11.228, 7.917, 14.651], [-5.463, 7.937, 14.659], [-16.975, 7.926, 14.65], [-11.235, 4.069, 14.65], [-5.454, 4.047, 14.654], [-16.981, 4.062, 14.68], [-8.405, 2.018, 14.832], [-2.595, 2.007, 14.798], [-14.116, 2.02, 14.811], [-11.745, 5.99, 15.253], [-5.888, 5.983, 15.244], [-0.176, 6.002, 15.307], [-9.502, 3.979, 15.532], [-3.706, 3.917, 15.498], [-15.246, 3.929, 15.529], [-9.489, 0.055, 15.515], [-3.726, 0.116, 15.513], [-15.249, 0.119, 15.531], [-6.887, 6.439, 18.446], [-4.67, 10.404, 18.346], [-11.074, 6.476, 18.421], [-8.926, 10.36, 18.414], [-15.378, 6.376, 18.323], [-13.275, 10.383, 18.349], [-19.782, 6.378, 18.398], [-17.63, 10.456, 18.304], [-6.8, 11.76, 19.848], [-4.663, 7.778, 19.802], [-11.116, 11.763, 19.779], [-8.967, 7.798, 19.939], [-15.436, 11.755, 19.76], [-13.283, 7.772, 19.834], [-19.767, 11.746, 19.812], [-17.572, 7.763, 19.715], [-6.809, 9.225, 22.126], [-4.651, 5.23, 22.126], [-11.126, 9.225, 22.126], [-8.967, 5.23, 22.126], [-15.442, 9.225, 22.126], [-13.284, 5.23, 22.126], [-19.759, 9.225, 22.126], [-17.6, 5.23, 22.126], [-6.809, 6.562, 23.636], [-4.651, 10.557, 23.636], [-11.126, 6.562, 23.636], [-8.967, 10.557, 23.636], [-15.442, 6.562, 23.636], [-13.284, 10.557, 23.636], [-19.759, 6.562, 23.636], [-17.6, 10.557, 23.636], [-6.809, 11.889, 25.907], [-4.651, 7.894, 25.907], [-11.126, 11.889, 25.907], [-8.967, 7.894, 25.907], [-15.442, 11.889, 25.907], [-13.284, 7.894, 25.907], [-19.759, 11.889, 25.907], [-17.6, 7.894, 25.907], [-6.809, 9.225, 27.417], [-4.651, 5.23, 27.417], [-11.126, 9.225, 27.417], [-8.967, 5.23, 27.417], [-15.442, 9.225, 27.417], [-13.284, 5.23, 27.417], [-19.759, 9.225, 27.417], [-17.6, 5.23, 27.417]]}, "structure_relaxed_by_DFT": {"cell_angstrom": [[0.0, 7.991, 0.0], [-17.266, 0.0, 0.0], [0.0, 0.0, 32.917]], "elements": ["O", "O", "O", "O", "O", "O", "O", "O", "O", "Ca", "Ca", "Ca", "Zr", "Zr", "Zr", "Zr", "Zr", "Zr", "Ca", "Ca", "Ca", "O", "O", "O", "O", "O", "O", "O", "O", "O", "O", "O", "O", "O", "O", "O", "O", "O", "O", "Ca", "Ca", "Ca", "Zr", "Zr", "Zr", "Zr", "Zr", "Zr", "Ca", "Ca", "Ca", "O", "O", "O", "O", "O", "O", "O", "O", "O", "O", "O", "O", "O", "O", "O", "O", "O", "O", "Ca", "Ca", "Ca", "Zr", "Zr", "Zr", "Zr", "Zr", "Zr", "Ca", "Ca", "Ca", "O", "O", "O", "O", "O", "O", "O", "O", "O", "O", "O", "O", "O", "O", "O", "O", "O", "O", "Ca", "Ca", "Ca", "Zr", "Zr", "Zr", "Zr", "Zr", "Zr", "Ca", "Ca", "Ca", "O", "O", "O", "O", "O", "O", "O", "O", "O", "Sb", "Sb", "Sb", "Sb", "Sb", "Sb", "Sb", "Sb", "Sb", "Sb", "Sb", "Sb", "Sb", "Sb", "Sb", "Sb", "Sb", "Sb", "Sb", "Sb", "Sb", "Sb", "Sb", "Sb", "Sb", "Sb", "Sb", "Sb", "Sb", "Sb", "Sb", "Sb", "Sb", "Sb", "Sb", "Sb", "Sb", "Sb", "Sb", "Sb", "Sb", "Sb", "Sb", "Sb", "Sb", "Sb", "Sb", "Sb"], "positions_angstrom": [[-6.602, 3.932, 5.5], [-0.846, 3.932, 5.5], [-12.357, 3.932, 5.5], [-6.602, 0.064, 5.5], [-0.846, 0.064, 5.5], [-12.357, 0.064, 5.5], [-8.854, 5.993, 5.687], [-3.098, 5.993, 5.687], [-14.609, 5.993, 5.687], [-11.269, 1.998, 6.229], [-5.513, 1.998, 6.229], [-17.024, 1.998, 6.229], [-8.348, 7.918, 6.335], [-2.593, 7.918, 6.335], [-14.103, 7.918, 6.335], [-8.348, 4.067, 6.335], [-2.593, 4.067, 6.335], [-14.104, 4.067, 6.335], [-5.456, 5.993, 6.01], [-16.966, 5.993, 6.01], [-11.211, 5.993, 6.01], [-8.883, 1.997, 6.313], [-3.128, 1.997, 6.313], [-14.638, 1.997, 6.313], [-10.289, 4.354, 7.431], [-4.534, 4.354, 7.431], [-16.044, 4.354, 7.431], [-10.289, 7.632, 7.431], [-4.534, 7.632, 7.431], [-16.044, 7.632, 7.431], [-7.583, 4.357, 8.133], [-1.828, 4.357, 8.133], [-13.339, 4.357, 8.133], [-7.583, 7.628, 8.133], [-1.828, 7.628, 8.133], [-13.338, 7.628, 8.133], [-6.031, 1.998, 8.465], [-0.276, 1.998, 8.465], [-11.786, 1.998, 8.465], [-8.938, 5.993, 9.084], [-3.182, 5.993, 9.084], [-14.693, 5.993, 9.084], [-11.448, 0.003, 9.065], [-5.693, 0.003, 9.065], [-17.203, 0.003, 9.065], [-11.448, 3.992, 9.065], [-5.693, 3.992, 9.065], [-17.204, 3.992, 9.065], [-8.31, 1.997, 9.221], [-2.555, 1.997, 9.221], [-14.065, 1.997, 9.221], [-11.287, 5.993, 9.666], [-5.532, 5.993, 9.666], [-17.042, 5.993, 9.666], [-9.781, 3.535, 10.206], [-4.026, 3.535, 10.206], [-15.537, 3.535, 10.206], [-9.781, 0.461, 10.206], [-4.026, 0.461, 10.206], [-15.537, 0.461, 10.206], [-6.915, 3.5, 10.782], [-1.156, 3.507, 10.783], [-12.668, 3.503, 10.781], [-6.914, 0.491, 10.782], [-1.156, 0.494, 10.783], [-12.668, 0.494, 10.78], [-8.391, 5.992, 11.338], [-2.646, 5.994, 11.334], [-14.144, 5.992, 11.335], [-11.193, 1.999, 11.8], [-5.426, 1.996, 11.776], [-16.964, 2.002, 11.826], [-8.566, 0.009, 11.933], [-2.808, 0.008, 11.928], [-14.323, 0.013, 11.922], [-8.565, 3.987, 11.933], [-2.81, 3.988, 11.928], [-14.328, 3.983, 11.924], [-6.053, 5.998, 11.931], [-0.301, 5.984, 11.924], [-11.811, 5.987, 11.914], [-8.912, 1.997, 12.545], [-3.141, 1.998, 12.538], [-14.673, 1.996, 12.537], [-10.457, 4.362, 12.868], [-4.709, 4.337, 12.848], [-16.201, 4.379, 12.881], [-10.458, 7.615, 12.863], [-4.702, 7.646, 12.859], [-16.193, 7.588, 12.879], [-7.419, 4.346, 13.583], [-1.656, 4.359, 13.569], [-13.175, 4.328, 13.572], [-7.415, 7.638, 13.579], [-1.653, 7.629, 13.568], [-13.175, 7.65, 13.571], [-6.02, 1.997, 14.655], [-0.214, 1.993, 14.525], [-11.717, 1.995, 14.598], [-8.312, 6.001, 15.017], [-2.584, 5.997, 14.992], [-14.113, 5.991, 14.952], [-11.24, 7.919, 14.644], [-5.465, 7.936, 14.654], [-16.984, 7.92, 14.648], [-11.24, 4.065, 14.65], [-5.467, 4.048, 14.642], [-16.985, 4.062, 14.667], [-8.403, 2.001, 14.787], [-2.596, 2.005, 14.762], [-14.131, 2.011, 14.781], [-11.773, 5.988, 15.276], [-5.908, 5.986, 15.242], [-0.204, 5.996, 15.312], [-9.502, 3.971, 15.535], [-3.719, 3.914, 15.503], [-15.247, 3.926, 15.522], [-9.503, 0.048, 15.522], [-3.724, 0.111, 15.508], [-15.252, 0.102, 15.534], [-6.872, 6.435, 18.372], [-4.668, 10.382, 18.252], [-11.057, 6.428, 18.306], [-8.937, 10.344, 18.306], [-15.415, 6.361, 18.224], [-13.275, 10.376, 18.27], [-19.789, 6.371, 18.332], [-17.62, 10.421, 18.242], [-6.803, 11.72, 19.779], [-4.665, 7.75, 19.762], [-11.111, 11.717, 19.718], [-8.979, 7.771, 19.868], [-15.442, 11.723, 19.706], [-13.278, 7.717, 19.737], [-19.777, 11.703, 19.748], [-17.579, 7.723, 19.684], [-6.809, 9.24, 22.01], [-4.65, 5.244, 22.01], [-11.125, 9.24, 22.01], [-8.967, 5.244, 22.01], [-15.442, 9.24, 22.01], [-13.283, 5.244, 22.01], [-19.758, 9.24, 22.01], [-17.6, 5.244, 22.01], [-6.809, 6.576, 23.52], [-4.65, 10.572, 23.52], [-11.125, 6.576, 23.52], [-8.967, 10.572, 23.52], [-15.442, 6.576, 23.52], [-13.284, 10.572, 23.52], [-19.758, 6.576, 23.52], [-17.6, 10.572, 23.52], [-6.809, 11.904, 25.791], [-4.65, 7.908, 25.791], [-11.125, 11.904, 25.791], [-8.967, 7.908, 25.791], [-15.442, 11.904, 25.791], [-13.284, 7.908, 25.791], [-19.758, 11.904, 25.791], [-17.6, 7.908, 25.791], [-6.809, 9.24, 27.301], [-4.65, 5.244, 27.301], [-11.125, 9.24, 27.301], [-8.967, 5.244, 27.301], [-15.442, 9.24, 27.301], [-13.283, 5.244, 27.301], [-19.758, 9.24, 27.301], [-17.6, 5.244, 27.301]]}, "run_times": ["search of a film's placings with PET-MAD (168 atoms): 137 s on 16 vCPUs (AMD EPYC).", "r²SCAN+rVV10 relaxation of a slab, 5 runs (48 to 168 atoms): 35 to 528 s each on 16 vCPUs (AMD EPYC, Intel Xeon).", "r²SCAN+rVV10 levels of a slab (168 atoms): 205 s on 16 vCPUs (Intel Xeon)."]}